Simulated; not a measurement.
{"formula": "CaMgPt2Al", "space_group": "I-4m2", "property": "relaxed structure and formation energy", "method": {"name": "r²SCAN", "program": "our DFT code", "known_error": "On alloys and other crystals with few anions or none in our tests, it missed measured formation enthalpies by 0.05 eV per atom and volumes by 1.5% on average. Its competing phases and elements may have used any of our builds. Put on one zero, their energies agreed within 0.13 meV per atom in nine of ten, but about one magnetic run in fifty ended in another state."}, "notes": ["A learned potential took the relaxation's first steps, and DFT finished it. No distortion of lower symmetry was looked for, except any that an order of spins or orbitals brings, so the crystal may be unstable against one.", "The values with spin–orbit coupling rest on a further run, with no atom moved. All the others leave it out. In our tests on six compounds, our DFT code and VASP differed by 0.01 eV per atom on average in the coupling's effect on the formation energy.", "The hull is built from a list of measured and predicted phases of these elements, in the same method. Most of those were relaxed by a learned potential and then loosely by DFT, which in a few left the potential's cell as it was.", "In our tests the cohesive energies of 22 transition metals missed by 0.4 eV per atom on average, and a compound carries its elements' errors in proportion.", "The states at the Fermi level are averaged over about 0.1 eV.", "The formation energy is relative to fcc Ca, hcp Mg, fcc Pt and fcc Al.", "Our list of phases has no other structure of this formula, so none was compared."], "values": {"formation_energy_eV_per_atom": -0.972, "energy_above_hull_meV_per_atom": 35, "cohesive_energy_eV_per_atom": 4.72, "band_gap_eV": 0.0, "states_at_fermi_level_per_eV_per_atom": 0.37, "unenhanced_sommerfeld_coefficient_mJ_per_K2_per_mol_of_atoms": 0.87, "density_g_per_cm3": 8.22, "volume_Å3_per_atom": 19.45, "magnetic_order": "none", "formation_energy_with_spin_orbit_eV_per_atom": -0.944, "band_gap_with_spin_orbit_eV": 0.0, "states_at_fermi_level_with_spin_orbit_per_eV_per_atom": 0.36, "dimensions_of_bonding": 3, "is_polar": false, "nearest_neighbours_Å": {"Mg–Pt": 2.58, "Pt–Al": 2.58, "Ca–Pt": 3.19}, "neighbours": {"Ca": "8 Pt at 3.19 Å, 4 Mg at 3.54 Å and 4 Al at 3.54 Å", "Mg": "4 Pt at 2.58 Å, 4 Al at 2.90 Å and 4 Ca at 3.54 Å [distorted cuboctahedron]", "Pt": "2 Mg at 2.58 Å, 2 Al at 2.58 Å, 1 Pt at 2.65 Å and 4 Ca at 3.19 Å", "Al": "4 Pt at 2.58 Å, 4 Mg at 2.90 Å and 4 Ca at 3.54 Å [distorted cuboctahedron]"}, "lowest_mixture_of_other_formulas": [{"formula": "Ca2Pt2Al", "space_group": "C2/c", "share_of_atoms": 0.5, "formation_energy_eV_per_atom": -1.086, "structure_is_from": "the Materials Project"}, {"formula": "Mg3Pt2Al", "space_group": "Fd-3m", "share_of_atoms": 0.214, "formation_energy_eV_per_atom": -0.853}, {"formula": "Mg2Pt3Al2", "space_group": "R-3m", "share_of_atoms": 0.2, "formation_energy_eV_per_atom": -0.999, "structure_is_from": "Alexandria"}, {"formula": "Mg5Pt6Al", "space_group": "Immm", "share_of_atoms": 0.086, "formation_energy_eV_per_atom": -0.958, "structure_is_from": "Alexandria"}], "energy_above_that_mixture_meV_per_atom": 35}, "structure": {"cell": {"a": 4.105, "c": 11.54}, "sites": [["Ca", "2a", 0, 0, 0], ["Mg", "2c", 0, 0.5, 0.25], ["Pt", "4e", 0, 0, 0.385], ["Al", "2d", 0, 0.5, 0.75]], "relaxed_in": "r²SCAN", "before_relaxation": {"source": "a calculated one from the Alexandria database", "space_group": "I-4m2", "cell": {"a": 4.135, "c": 11.617}, "sites": [["Ca", "2a", 0, 0, 0], ["Mg", "2c", 0, 0.5, 0.25], ["Pt", "4e", 0, 0, 0.3849], ["Al", "2d", 0, 0.5, 0.75]]}}, "notes_on_the_results": {"notes": ["No lower state came from starting with parallel spins."]}, "run_times": {"relaxation_and_ground_state": ["The learned potential PET-MAD, first guess at the structure, which DFT may not use (5 atoms): 16 s on 4 vCPUs (AMD EPYC).", "Our DFT code, r²SCAN single point, 5 runs (5 atoms): from 7 s (400 k-points, light settings) to 10 s (100 k-points, spin-polarised) on 4 vCPUs (AMD EPYC), summing to 44 s.", "Our DFT code, r²SCAN relaxation (5 atoms, 400 k-points, 5 steps): 15 s on 4 vCPUs (AMD EPYC).", "Our DFT code, r²SCAN single point with band energies (5 atoms, 512 k-points, bands at 187 k-points): 16 s on 4 vCPUs (AMD EPYC).", "Our DFT code, r²SCAN single point with density of states (5 atoms, 243 k-points, 1,944-point k-mesh for the density of states): 15 s on 4 vCPUs (AMD EPYC).", "Our DFT code, r²SCAN+SOC single point with density of states (5 atoms, 243 k-points, 1,944-point k-mesh for the density of states): 14 s on 16 vCPUs (AMD EPYC).", "Together these used 11 vCPU-minutes."]}}